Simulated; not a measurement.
{"formula": "Y2VO4(PO4)", "space_group": "I-4m2", "property": "infrared spectrum", "method": {"name": "r²SCAN, from the harmonic vibrations at Γ and the Born charges", "program": "dft", "known_error": "In our tests of r²SCAN on 200 measured infrared and Raman lines of 41 crystals, half of the frequencies were within 1.6% and nine in ten within 7%, soft ones worst, but no intensity was compared with a measurement."}, "notes": ["By symmetry, the optical modes are 4A1 + 2B1, seen in Raman spectra alone; 7B2 + 9E, seen in both Raman and infrared spectra; and 2A2, seen in neither.", "Only a few kinds of bond are examined in naming a mode's motion, so it may also stretch others.", "The lines are at their harmonic, transverse frequencies. Stability away from Γ wasn't calculated. Intensities are areas, averaged over directions and for a mole of the formula as it's written. A relative one has the largest as 100, and is null where symmetry forbids the line. Brackets give the direction of the field that is absorbed. Only the main shares of the kinetic energy are given.", "The remaining notes are on the crystal's structure and ground state.", "In our tests on thirteen oxides of pentavalent V, the gap in r²SCAN was from 13% narrower than the measured one to 30% wider, and more often wider."], "structure": {"cell": {"a": 7.03, "c": 6.154}, "sites": [["Y", "2a", 0, 0, 0], ["Y", "2c", 0, 0.5, 0.25], ["V", "2b", 0, 0, 0.5], ["P", "2d", 0, 0.5, 0.75], ["O", "8i", 0.1846, 0, 0.6786], ["O", "8i", 0.3275, 0, 0.0938]], "relaxed_in": "r²SCAN", "starting_structure": "a calculated one, made by putting other elements into a structure from the Materials Project or the Crystallography Open Database and relaxing it with the learned potential PET-OMat"}, "values": {"infrared_active_lines": 16, "strongest_line_cm-1": 835, "its_intensity_km_per_mol": 3285, "total_intensity_km_per_mol": 10733, "highest_polar_longitudinal_frequency_cm-1": 1104, "lines": [{"frequency_cm-1": 98, "symmetry": "A2", "relative_intensity": null, "raman_active": false, "kinetic_energy": "O 100%"}, {"frequency_cm-1": 145, "symmetry": "E (⊥ c)", "relative_intensity": 0, "raman_active": true, "kinetic_energy": "O 41%, Y 34%, V 18%"}, {"frequency_cm-1": 166, "symmetry": "B2 (∥ c)", "relative_intensity": 0, "raman_active": true, "kinetic_energy": "Y 84%"}, {"frequency_cm-1": 184, "symmetry": "E (⊥ c)", "relative_intensity": 0, "raman_active": true, "kinetic_energy": "O 53%, Y 47%"}, {"frequency_cm-1": 204, "symmetry": "E (⊥ c)", "relative_intensity": 29, "raman_active": true, "kinetic_energy": "O 43%, Y 42%"}, {"frequency_cm-1": 205, "symmetry": "A2", "relative_intensity": null, "raman_active": false, "kinetic_energy": "O 100%"}, {"frequency_cm-1": 251, "symmetry": "E (⊥ c)", "relative_intensity": 0, "raman_active": true, "kinetic_energy": "O 62%, V 20%, Y 16%"}, {"frequency_cm-1": 257, "symmetry": "B2 (∥ c)", "relative_intensity": 35, "raman_active": true, "kinetic_energy": "O 51%, Y 38%"}, {"frequency_cm-1": 287, "symmetry": "B1", "relative_intensity": null, "raman_active": true, "kinetic_energy": "O 100%"}, {"frequency_cm-1": 293, "symmetry": "B2 (∥ c)", "relative_intensity": 9, "raman_active": true, "kinetic_energy": "O 47%, Y 28%, V 20%"}, {"frequency_cm-1": 322, "symmetry": "E (⊥ c)", "relative_intensity": 7, "raman_active": true, "kinetic_energy": "O 76%"}, {"frequency_cm-1": 343, "symmetry": "E (⊥ c)", "relative_intensity": 3, "raman_active": true, "kinetic_energy": "O 89%"}, {"frequency_cm-1": 388, "symmetry": "B1", "relative_intensity": null, "raman_active": true, "kinetic_energy": "O 100%"}, {"frequency_cm-1": 431, "symmetry": "A1", "relative_intensity": null, "raman_active": true, "kinetic_energy": "O 100%"}, {"frequency_cm-1": 495, "symmetry": "B2 (∥ c)", "relative_intensity": 2, "raman_active": true, "kinetic_energy": "O 71%, V 26%"}, {"frequency_cm-1": 508, "symmetry": "A1", "relative_intensity": null, "raman_active": true, "kinetic_energy": "O 100%"}, {"frequency_cm-1": 542, "symmetry": "E (⊥ c)", "relative_intensity": 4, "raman_active": true, "kinetic_energy": "O 76%, P 23%"}, {"frequency_cm-1": 620, "symmetry": "B2 (∥ c)", "relative_intensity": 4, "raman_active": true, "kinetic_energy": "O 70%, P 29%"}, {"frequency_cm-1": 835, "symmetry": "E (⊥ c)", "relative_intensity": 100, "raman_active": true, "kinetic_energy": "O 70%, V 29%"}, {"frequency_cm-1": 848, "symmetry": "B2 (∥ c)", "relative_intensity": 52, "raman_active": true, "kinetic_energy": "O 65%, V 34%"}, {"frequency_cm-1": 927, "symmetry": "A1", "relative_intensity": null, "raman_active": true, "kinetic_energy": "O 100%"}, {"frequency_cm-1": 963, "symmetry": "A1", "relative_intensity": null, "raman_active": true, "kinetic_energy": "O 100%", "motion": "stretches P–O"}, {"frequency_cm-1": 986, "symmetry": "E (⊥ c)", "relative_intensity": 48, "raman_active": true, "kinetic_energy": "O 58%, P 41%", "motion": "stretches P–O"}, {"frequency_cm-1": 1030, "symmetry": "B2 (∥ c)", "relative_intensity": 34, "raman_active": true, "kinetic_energy": "O 57%, P 43%", "motion": "stretches P–O"}]}, "ground_state": {"method": "r²SCAN", "program": "dft", "energy_above_hull_meV_per_atom": 6, "magnetic_order": "none"}, "notes_on_the_results": {"notes": ["The Born charges, as means over directions and each element's atoms, are 4.16 for Y, 3.87 for V, 3.68 for P and −1.98 for O. A line's dipole needn't follow from the mean Born charges, since their principal values run from 3.44 to 4.98 for Y, from 3.28 to 5.03 for V and from −3.78 to −0.78 for O."]}, "run_times": {"this_property": ["r²SCAN DFPT Γ-point phonons, permittivity and Born charges with their ground state (12 atoms, 4×4×4 k-mesh, further k-points of its own for the field's response): 20 s on 16 vCPUs (AMD EPYC)."]}}